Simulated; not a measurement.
{"formula": "RbGa3Cl8", "space_group": "C2/m", "property": "relaxed structure and formation energy", "method": {"name": "r²SCAN+rVV10", "program": "dft"}, "notes": ["The hull is built from a list of measured and predicted phases of these elements, in the same method. Most of those were relaxed by a learned potential and then loosely by DFT, which in a few left the potential's cell as it was.", "A label such as Ga1 counts that element's sites, in the structure's order.", "The formation energy is relative to bcc Rb, α-Ga and Cl₂ molecules.", "Our list of phases has no other structure of this formula, so none was compared.", "The gap of a halide in r²SCAN+rVV10 is typically 25 to 35% too narrow, by our tests."], "caution": "Some of these results are doubtful; see the notes after them.", "values": {"formation_energy_eV_per_atom": -1.488, "energy_above_hull_meV_per_atom": 44, "cohesive_energy_eV_per_atom": 3.19, "band_gap_eV": 4.33, "gap_is_direct": false, "least_direct_gap_eV": 4.43, "density_g_per_cm3": 2.68, "volume_Å3_per_atom": 29.83, "magnetic_order": "none", "dimensions_of_bonding": 3, "is_polar": false, "nearest_neighbours_Å": {"Ga–Cl": 2.17, "Rb–Cl": 3.29}, "neighbours": {"Rb": "10 Cl (4 at 3.29, 2 at 3.40 and 4 at 4.01 Å)", "Ga1": "6 Cl (4 at 3.05 and 2 at 3.07 Å)", "Ga2": "4 Cl (1 at 2.17, 1 at 2.18 and 2 at 2.19 Å) [GaCl₄ tetrahedron, angles 107 to 118°]", "Cl1": "2 Ga at 2.17 and 3.07 Å (131° apart)", "Cl2": "1 Ga at 2.18 Å and 3 Rb (1 at 3.40 and 2 at 4.01 Å)", "Cl3": "2 Ga at 2.19 and 3.05 Å and 1 Rb at 3.29 Å"}, "lowest_mixture_of_other_formulas": [{"formula": "GaCl2", "space_group": "C2/m", "share_of_atoms": 0.5, "formation_energy_eV_per_atom": -1.258, "structure_is_by_analogy": true}, {"formula": "RbGaCl4", "space_group": "Pnma", "share_of_atoms": 0.5, "formation_energy_eV_per_atom": -1.806, "structure_is_from": "the Materials Project"}], "energy_above_that_mixture_meV_per_atom": 44}, "structure": {"cell": {"a": 9.902, "b": 7.125, "c": 10.169, "beta": 93.58}, "sites": [["Rb", "2a", 0, 0, 0], ["Ga", "2c", 0, 0, 0.5], ["Ga", "4i", 0.4324, 0, 0.7371], ["Cl", "4i", 0.3082, 0, 0.5532], ["Cl", "4i", 0.3288, 0, 0.9205], ["Cl", "8j", 0.0624, 0.2509, 0.7392]], "relaxed_in": "r²SCAN+rVV10", "before_relaxation": {"source": "a calculated one from the Alexandria database", "space_group": "C2/m", "cell": {"a": 10.993, "b": 7.478, "c": 10.393, "beta": 93.5}, "sites": [["Rb", "2a", 0, 0, 0], ["Ga", "2c", 0, 0, 0.5], ["Ga", "4i", 0.3949, 0, 0.7349], ["Cl", "4i", 0.2739, 0, 0.5595], ["Cl", "4i", 0.3043, 0, 0.9175], ["Cl", "8j", 0.0135, 0.2594, 0.7327]]}}, "notes_on_the_results": {"notes": ["DFT reaches this structure both by itself and after a learned potential has taken the relaxation's first steps. No distortion of lower symmetry was looked for, except any that an order of spins or orbitals brings, so the crystal may be unstable against one.", "The crystal's relaxation moved far from the starting structure.", "Through its 6 Cl, Ga1 shares corners with 6 Ga (Ga–Cl–Ga 112 to 131°). Through its 4 Cl, Ga2 shares corners with 3 Ga (Ga–Cl–Ga 112 to 131°). That count leaves out Rb.", "The GaCl₂ in the mixture lies 30 meV per atom below a measured form, which is in space group Pnna (COD 2107309).", "No moments survive from a start with parallel spins.", "The band gap is indirect, from the zone-boundary point k = (0.5, 0.5, 0) to a point near k = (0.33, 0, −0.11). The least direct gap lies at a point near k = (0.33, 0, 0). Here k is in the reciprocal axes of the conventional cell."], "on_the_method": {"known_error": "On compounds with a large volume per atom in our tests, it missed measured formation enthalpies by 0.06 eV per atom and volumes by 1.7% on average. Its competing phases and elements may have used any of our builds. Put on one zero, their energies agreed within 0.13 meV per atom in nine of ten, but about one magnetic run in fifty ended in another state."}}, "run_times": {"relaxation_and_ground_state": ["The learned potential PET-MAD, first guess at the structure, which DFT may not use (12 atoms): 14 s on 4 vCPUs (Intel Xeon).", "r²SCAN+rVV10 single point, 2 runs (12 atoms, 30 k-points, spin-polarised): 25 to 26 s each on 4 vCPUs (Intel Xeon).", "r²SCAN+rVV10 relaxation, 3 runs (12 atoms): from 8 s (18 k-points, 6 steps) to 9 s (30 k-points, 7 steps) on 16 vCPUs (Intel Xeon), summing to 25 s.", "r²SCAN+rVV10 relaxation (12 atoms, 18 k-points, 4 steps): 17 s on 4 vCPUs (Intel Xeon).", "r²SCAN+rVV10 single point with band energies, 2 runs (12 atoms, 30 k-points): 6 s (bands at 41 k-points) and 10 s (bands at 73 k-points) on 16 vCPUs (Intel Xeon).", "Together these used 16 vCPU-minutes."]}}